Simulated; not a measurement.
{"formula": "SrAu3", "space_group": "Pmmm", "property": "Bader charges", "method": {"name": "r²SCAN, with Bader's analysis of the density", "program": "our DFT code", "known_error": "In our tests on over 100 crystals, our DFT code's and VASP's mean charges of an element differed by 0.01 e in the median, and by about 0.3 e at most, in perchlorates, where our DFT code's match a calculation with all the electrons."}, "notes": ["A Bader charge is not an oxidation state: in a salt it's usually smaller, and in an alloy it also counts how the atoms share the space.", "Our own script averages the atoms' charges, and gives any maximum of the density on a bond between two like atoms of a non-metal or metalloid to those atoms.", "Electrons between the atoms, as in an electride, count as an atom's unless the density has a maximum there.", "The values leave out spin–orbit coupling."], "structure": {"cell": {"a": 3.892, "b": 4.754, "c": 5.402}, "sites": [["Sr", "1a", 0, 0, 0], ["Au", "1d", 0.5, 0, 0.5], ["Au", "2t", 0.5, 0.5, 0.2466]], "relaxed_in": "r²SCAN", "starting_structure": "a calculated one from the Alexandria database"}, "values": {"mean_charges_e": {"Sr": 1.48, "Au": -0.49}, "mean_basin_volumes_Å3": {"Sr": 18.7, "Au": 27.1}}, "ground_state": {"method": "r²SCAN", "program": "our DFT code", "energy_above_hull_meV_per_atom": 54, "magnetic_order": "none"}, "notes_on_the_results": {"notes": ["The remaining notes are on the crystal's structure and ground state.", "Another structure of this formula, one from Alexandria in space group Pnma, lies 24 meV per atom below the crystal."]}, "run_times": {"this_property": ["Our DFT code, r²SCAN single point with Bader charges (4 atoms, 2,160 k-points): 42 s on 4 vCPUs (Intel Xeon)."]}}